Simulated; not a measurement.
{"formula": "K3Pm3US8", "space_group": "R-3m", "property": "band gap", "method": {"name": "HSE06, without phonons or spin–orbit coupling", "program": "Our DFT code (and our DFT code for the ground state's spin–orbit coupling)", "known_error": "We have no test on such magnets, and in our tests on four magnetic dioxides of actinides HSE06 missed the measured gap by 0.3 eV on average."}, "notes": ["Whether the gap is direct is judged in the zone of the magnetic cell, which is twice as large as the crystal's primitive cell and folds its bands.", "Real 4f levels can lie within the gap, and absorb light below it.", "Spin–orbit coupling, which is left out, splits a partly filled f shell, and may change this gap markedly.", "The remaining notes are on the crystal's structure and ground state.", "Pm is calculated as trivalent, with its 4f electrons held in the core, so their moment and levels are left out. Its PAW file is pslibrary's, regenerated with an added f projector that was set by agreement with VASP.", "A partly filled 5f shell has several states in r²SCAN, and a calculation can end in one that is up to 0.1 eV per atom above the lowest, with another gap and another ranking of the magnetic orders.", "The ground state's moments on uranium are the spins alone, without the orbital moments that spin–orbit coupling brings. The real moments on uranium, and their order, may be quite different, or they may vanish.", "r²SCAN puts the filled 5f levels of uranium too high and the empty ones too low, so the real gap may be much wider than r²SCAN's.", "r²SCAN+rVV10 can choose the wrong magnetic order, or give one to a crystal that really has none."], "values": {"band_gap_eV": 2.64, "gap_type": "direct", "least_direct_gap_eV": 2.64, "band_gap_with_spin_orbit_eV": null}, "structure": {"cell": {"a": 8.225, "c": 22.017}, "sites": [["K", "9d", 0.5, 0, 0.5], ["Pm", "9e", 0.5, 0, 0], ["U", "3a", 0, 0, 0], ["S", "6c", 0, 0, 0.2638], ["S", "18h", 0.1612, 0.8388, 0.067]], "relaxed_in": "r²SCAN+rVV10", "starting_structure": "a calculated one from the Alexandria database"}, "ground_state": {"method": "r²SCAN+rVV10", "program": "Our DFT code, and our DFT code for spin–orbit coupling", "energy_above_hull_meV_per_atom": 23, "band_gap_eV": 0.91, "band_gap_with_spin_orbit_eV": 0.77, "magnetic_order_without_4f_moments": "antiferromagnetic"}, "notes_on_the_results": {"notes": ["HSE06 with spin–orbit coupling isn't set up here for magnets. The change that the coupling makes in r²SCAN+rVV10 would leave a gap of 2.50 eV, but what it does to this partly filled shell there needn't hold in HSE06.", "The remaining notes are on the crystal's structure and ground state.", "The earlier builds can't add it with PAW files that hold 4f electrons in the core. The runs started from the ground state's moments, but not from its filling of the f orbitals, and may have ended in another. The two runs' gaps are 0.85 eV with the coupling and 0.99 eV without it, and the gap that is given adds that change to the ground state's own. The run with the coupling was started afresh, and also from the state without it. The starts ended within 0.1 meV per atom of each other, and the first is given. The spins' common axis was held where it started, and another may be lower in energy."]}, "run_times": {"this_property": ["Our DFT code, HSE06 single point with band energies, with its SCF unconverged (30 atoms, 8 k-points, bands at 4 k-points, spin-polarised): 3.0 min on 32 vCPUs (Intel Xeon).", "Our DFT code, HSE06 single point with band energies, 2 runs (30 atoms, 8 k-points, bands at 4 k-points, spin-polarised): 21 to 35 min each on 32 vCPUs (Intel Xeon).", "Our DFT code, PBEsol+U single point, 2 runs (30 atoms, 4 k-points, spin-polarised): 33 s to 7.0 min each on 4 vCPUs (Intel Xeon).", "Our DFT code, PBEsol+U search for the lowest filling of the orbitals (30 atoms, 4 k-points, spin-polarised, light settings): 6.8 min on 4 vCPUs (Intel Xeon).", "Together these used 32 vCPU-hours."]}}